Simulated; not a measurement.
{"material": "amorphous Ge₃₉Se₄₀Te₂₁", "family": "selector and phase-change alloys", "design": {"base": "Se", "second": "Ge", "second_percent": 39, "third": "Te", "third_percent": 21, "fourth": null, "fourth_percent": 0}, "nominal_atomic_percent": {"Ge": 39.0, "Se": 40.0, "Te": 21.0}, "method": "One cell of this glass, which learned potentials quenched from the melt and DFT then relaxed. One cell's values scatter about the glass's. The melts were cooled under a load, which was chosen to bring six trial glasses near their measured densities. So fast a quench leaves more disorder than a real glass has, and the composition may really crystallise or unmix. VASP then calculated the cells in r²SCAN+rVV10 at one k-point, without spin. A learned potential proposes how the ions follow a strain or a field, and directions in which it slides are pinned. That can leave one cell's modulus a fifth too high. The moduli are Voigt's averages, an upper bound. Neighbours are counted within 0.4 Å of the sum of their covalent radii but not across four-membered rings, and their means are over the atoms. The mean bond length averages each kind of bond's median. The formation energy is from the elements' crystals and molecules, with no correction. The electrons' responses are plain r²SCAN's. The spectrum is of independent electrons on a finer mesh, with the empty bands raised by HSE06's shift. Tauc's line is fitted where α is 100,000 to 400,000 per cm. The index is at 1550 nm, from that spectrum alone. The index leaves out the defects' absorption, below the Tauc gap or under 0.25 eV in r²SCAN. A nearly gapless cell's index can be a fifth from the others'.", "check_against_measurements": {"summary": "Against measurements on chalcogenide films and glasses, this method's mean error, and its root-mean-square error in a change, were: density 3% low and 4% (32 cases, and 1 with no value); Young's modulus 14% low and 20% (32 cases); index 7% high and 11% (18 cases); dielectric constant κ 4% high and 24% (8 cases, and 2 with no value); Tauc gap 22% low and 29% (27 cases). Over amorphous materials of all sorts, they were 1% high and 2% for 50 bond lengths, and 1% high and 13% for 53 coordination numbers. Between like materials the Tauc gap did no better than predicting no change. There were too few cases to judge dielectric constant κ. No formation energy or thermal conductivity was compared.", "properties": {"density": {"bar": "met", "least_change_taken_as_resolved": "10%"}, "Young's modulus": {"bar": "missed, with an error in a change of 20%, against a bar of 13% and 44% for predicting no change", "least_change_taken_as_resolved": "22%"}, "refractive index": {"bar": "missed, with an error in a change of 11%, against a bar of 3.5% and 22% for predicting no change", "least_change_taken_as_resolved": "13%"}, "mean bond length": {"bar": "missed, with an error in a change of 2.7% among films, against a bar of 2% and 22% for predicting no change", "least_change_taken_as_resolved": "4%"}, "mean coordination number": {"bar": "missed, with an error in a change of 13% (15% among films), against a bar of 10% and 69% for predicting no change", "least_change_taken_as_resolved": "17%"}}, "failed": {"Tauc gap, between like materials": "an error in a change of 29%, against a bar of 9% and 24% for predicting no change"}}, "atoms_in_the_cell": {"Ge": 39, "Se": 40, "Te": 21}, "density_g_per_cm3": 4.783, "youngs_modulus_gpa": 20.564, "mean_coordination": 2.74, "mean_bond_length_angstrom": 2.486, "formation_energy_ev_per_atom": -0.093, "static_dielectric_constant": 14.598, "refractive_index": 3.325, "tauc_gap_ev": 0.917, "bulk_modulus_gpa": 14.103, "shear_modulus_gpa": 8.18, "electronic_dielectric_constant": 9.521, "hse06_gap_between_levels_at_gamma_ev": 0.795, "failures": [], "structure_from_the_learned_potential": {"cubic_cell_side_angstrom": 14.376, "positions_angstrom": {"Ge": [[12.004, 3.301, 13.493], [1.399, 12.011, 0.187], [0.318, 10.643, 6.93], [10.844, 5.065, 4.959], [8.884, 13.275, 1.471], [2.969, 3.207, 11.852], [7.164, 9.8, 3.102], [11.927, 1.942, 11.357], [13.086, 3.179, 9.374], [4.468, 8.114, 10.865], [7.019, 4.76, 4.767], [3.987, 12.557, 4.684], [0.925, 0.377, 12.293], [6.194, 2.977, 10.827], [9.25, 9.977, 9.589], [13.12, 9.758, 1.286], [9.526, 4.109, 1.256], [11.932, 0.936, 6.629], [9.204, 11.484, 13.025], [9.903, 8.498, 5.874], [9.072, 2.036, 9.133], [5.622, 14.187, 8.338], [4.946, 8.218, 14.064], [11.203, 11.348, 3.907], [0.668, 7.054, 9.267], [6.898, 0.633, 13.869], [3.993, 4.086, 3.084], [12.774, 4.346, 2.527], [12.144, 9.16, 11.588], [2.487, 10.168, 1.412], [0.029, 8.776, 12.645], [0.033, 3.873, 13.819], [0.509, 12.492, 3.57], [1.004, 7.035, 5.675], [4.292, 5.789, 6.79], [4.392, 2.813, 13.892], [13.362, 13.554, 9.111], [4.316, 1.751, 5.55], [4.654, 10.725, 6.181]], "Se": [[1.771, 13.155, 5.457], [8.195, 1.128, 1.572], [13.046, 4.065, 4.883], [12.658, 13.239, 3.759], [11.605, 9.988, 9.445], [11.605, 2.467, 1.396], [5.943, 9.057, 5.184], [2.165, 8.584, 10.391], [9.671, 1.187, 11.287], [0.822, 1.652, 14.264], [10.975, 2.987, 8.003], [10.584, 6.448, 6.894], [5.53, 14.364, 4.412], [4.609, 0.769, 0.552], [10.388, 4.984, 13.37], [14.102, 1.225, 8.049], [4.939, 6.447, 12.486], [5.574, 3.557, 6.572], [2.707, 8.0, 0.605], [7.845, 4.035, 9.54], [2.313, 12.822, 12.56], [2.534, 2.482, 4.164], [4.277, 4.161, 10.12], [8.73, 7.877, 3.952], [1.41, 4.957, 12.216], [1.559, 13.688, 1.851], [11.266, 13.391, 8.103], [6.656, 3.369, 13.182], [3.525, 0.678, 7.52], [6.187, 3.277, 3.0], [13.03, 14.082, 11.584], [1.904, 1.533, 10.526], [13.865, 8.231, 7.518], [13.539, 11.478, 14.064], [0.571, 4.597, 1.673], [10.588, 13.093, 14.158], [11.927, 9.828, 5.557], [10.902, 10.021, 1.969], [3.549, 4.623, 0.803], [13.326, 7.694, 0.262]], "Te": [[9.21, 3.118, 4.725], [1.642, 5.146, 7.583], [4.541, 11.427, 2.363], [2.604, 9.229, 6.778], [13.104, 6.61, 11.102], [6.806, 7.677, 1.329], [10.986, 6.273, 2.597], [9.982, 8.931, 13.119], [5.797, 0.409, 10.858], [6.025, 7.852, 8.814], [3.801, 6.408, 4.18], [4.951, 10.245, 12.384], [5.449, 11.56, 8.563], [0.737, 11.691, 9.378], [7.111, 11.805, 0.17], [8.569, 12.226, 10.655], [7.922, 0.523, 7.287], [9.041, 12.732, 4.065], [8.357, 10.135, 7.183], [8.118, 7.925, 10.756], [0.605, 9.818, 3.287]]}}, "structure_relaxed_by_dft": {"cubic_cell_side_angstrom": 14.439, "positions_angstrom": {"Ge": [[12.021, 3.276, 13.615], [1.389, 12.038, 0.219], [0.312, 10.456, 7.073], [10.869, 5.163, 4.996], [9.064, 13.45, 1.497], [2.925, 3.192, 11.857], [7.17, 9.843, 3.206], [12.02, 1.923, 11.435], [13.16, 3.144, 9.413], [4.388, 8.255, 10.945], [7.074, 4.793, 4.628], [4.073, 12.598, 4.723], [0.896, 0.329, 12.356], [6.172, 3.019, 10.829], [9.255, 10.018, 9.623], [13.124, 9.821, 1.304], [9.542, 3.87, 1.458], [11.928, 0.964, 6.666], [9.288, 11.678, 13.043], [9.969, 8.6, 5.922], [9.127, 2.07, 9.177], [5.654, 14.308, 8.32], [4.983, 8.31, 14.145], [11.319, 11.439, 4.009], [0.771, 6.733, 9.496], [7.004, 0.672, 13.86], [4.042, 4.104, 2.971], [12.804, 4.453, 2.575], [12.213, 9.281, 11.708], [2.457, 10.211, 1.481], [0.028, 8.607, 12.687], [14.42, 3.849, 13.888], [0.572, 12.538, 3.647], [1.024, 7.045, 5.782], [4.362, 5.786, 6.563], [4.373, 2.779, 13.882], [13.411, 13.555, 9.106], [4.408, 1.765, 5.486], [4.626, 10.712, 6.196]], "Se": [[1.865, 13.218, 5.506], [8.25, 1.225, 1.568], [13.094, 4.194, 4.938], [12.799, 13.318, 3.922], [11.623, 10.144, 9.568], [11.724, 2.441, 1.506], [5.881, 8.994, 5.212], [2.112, 8.678, 10.474], [9.752, 1.182, 11.3], [0.757, 1.604, 14.335], [11.018, 3.081, 8.073], [10.544, 6.518, 6.954], [5.675, 14.384, 4.499], [4.674, 0.702, 0.423], [10.237, 4.735, 13.524], [14.149, 1.18, 8.04], [4.867, 6.549, 12.557], [5.669, 3.581, 6.472], [2.745, 8.074, 0.63], [7.874, 4.058, 9.573], [2.318, 12.88, 12.664], [2.658, 2.426, 4.034], [4.223, 4.172, 10.117], [8.766, 7.922, 4.026], [1.28, 4.904, 12.208], [1.618, 13.713, 1.901], [11.308, 13.435, 8.094], [6.627, 3.388, 13.187], [3.582, 0.797, 7.512], [6.231, 3.265, 2.891], [13.081, 14.1, 11.597], [1.865, 1.478, 10.564], [13.996, 8.041, 7.682], [13.55, 11.633, 14.264], [0.531, 4.629, 1.654], [10.658, 13.362, 14.147], [12.053, 9.833, 5.585], [10.915, 10.254, 2.004], [3.529, 4.599, 0.696], [13.232, 7.749, 0.292]], "Te": [[9.308, 3.134, 4.708], [1.93, 4.939, 7.217], [4.556, 11.477, 2.37], [2.68, 9.175, 6.957], [12.906, 6.692, 11.321], [6.911, 7.855, 1.296], [10.99, 6.387, 2.648], [10.021, 9.152, 13.215], [5.825, 0.438, 10.865], [5.971, 7.755, 8.929], [3.971, 6.456, 3.97], [5.032, 10.332, 12.486], [5.464, 11.692, 8.549], [0.654, 11.641, 9.497], [7.246, 12.006, 0.207], [8.453, 12.263, 10.663], [7.957, 0.628, 7.276], [9.2, 12.934, 4.121], [8.427, 10.266, 7.183], [8.126, 7.927, 10.714], [0.537, 9.88, 3.33]]}}, "run_times": ["melt and quench on a learned NEP in LAMMPS, and an anneal on PET-MAD-S 1.6, 6 runs (100 atoms): 1,011 to 1,357 s each on 4 vCPUs (AMD EPYC, Intel Xeon).", "r²SCAN+rVV10 relaxation in VASP, 6 runs (100 atoms): 500 to 824 s each on 16 vCPUs (AMD EPYC, Intel Xeon).", "r²SCAN response to a field in VASP, 4 runs (100 atoms): 1,568 to 3,337 s each on 16 vCPUs (AMD EPYC, Intel Xeon).", "r²SCAN+rVV10 force constants in VASP, 4 runs (100 atoms): 409 to 766 s each on 16 vCPUs (AMD EPYC, Intel Xeon).", "r²SCAN+rVV10 elastic constants in VASP, 6 runs (100 atoms): 538 to 846 s each on 16 vCPUs (AMD EPYC, Intel Xeon).", "HSE06 levels in VASP, 4 runs (100 atoms): 243 to 286 s each on 16 vCPUs (AMD EPYC).", "r²SCAN optical spectrum in VASP, 4 runs (100 atoms): 351 to 716 s each on 16 vCPUs (AMD EPYC, Intel Xeon)."]}